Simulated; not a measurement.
{"title": "Ge₂H₆(g) → GeH₃* + GeH₃*, at the two atoms of one dimer (bare Si and bare Si) on otherwise H-covered Si(001)-2×1, with one C atom just under the site", "sort": "dissociative adsorption", "process": "epitaxy on Si from the vapour, or its doping, pretreatment or contamination", "equation": "Ge₂H₆(g) → GeH₃* + GeH₃*", "surface": "H-covered Si(001)-2×1, with one C atom just under the site: rows of dimers, eight to a cell. Each dangling bond bears H, except at the reacting site. The site is the two atoms of one dimer (Si and Si), which are bare. What it costs to uncover a site isn't counted. In the equation, * marks a group on the surface.", "molecules": ["digermane"], "series": [{"series": "dissociative adsorption, as a guest atom changes (reaction: Ge₂H₆(g) → GeH₃* + GeH₃*; crystal: Si; face: (001)-2×1; cover of the other sites: H; at the two atoms of one dimer (bare Si and bare Si))", "what_changes": "a guest atom", "here": "with one C atom just under the site"}, {"series": "dissociative adsorption, as the reaction changes (crystal: Si; face: (001)-2×1; cover of the other sites: H; a guest atom: with one C atom just under the site; at the two atoms of one dimer (bare Si and bare Si))", "what_changes": "the reaction", "here": "Ge₂H₆(g) → GeH₃* + GeH₃*"}], "method": {"slab": "The slab has 7 atomic layers, and was built at the bulk's r²SCAN+rVV10 lattice constants. Its lowest two layers are held, as is the underside's ending of H. The top's reconstruction and cover were chosen, and weren't tested against others. For this record DFT relaxed all but the 64 held atoms of the slab's 158 (Si₁₁₁CH₄₆), in a periodic cell of 15.37 by 15.37 Å at 90° (2.36 nm²) that is 27.5 Å high.", "dft": "Plane-wave PAW DFT in our DFT code, with a cutoff of 510 eV (around which the plane waves fade out), the single k-point (0.25, 0.25), Gaussian smearing of 0.02 eV and a dipole correction. Each gas is one molecule in a box, at the same cutoff. Structures were converged on r²SCAN+rVV10's own forces, to 0.03 eV/Å unless a doubt says otherwise, by our optimiser, in which a learned potential only chooses the next point. Each energy is then a single point with a search for lower electronic states, magnetic ones included. The values in HSE06-D3(BJ), rev-vdW-DF2 and RPBE are such single points on r²SCAN+rVV10's structures, and not those methods' own minima or saddles. RPBE has no dispersion term, so can put a state that dispersion binds, as it does a large adsorbed molecule, far too high.", "search": "Paths were searched with the potential PET-MAD (PET-MAD-S 1.6, learned from r²SCAN without spin), with D3(BJ) added. From 2 choices of reacting atoms it relaxed 359 poses with the bonds half made, tried to climb from 40 of them to saddles, and drove the bonds from 30 other starts, and found 36 paths, repeats included. 3 of the lowest paths were then tried in DFT. The record gives one that runs downhill from the gas if there is one, and otherwise the lowest, preferring those without side reactions. Each saddle has a negative curvature in DFT, and was followed down on both sides. A lower path, or another reaction altogether, may exist. Any barrier between the gas and the path's start wasn't searched for in DFT.", "clusters": "A value “on a cluster” is the slab's in HSE06-D3(BJ), plus the named method's less HSE06-D3(BJ)'s on CH20Ge2Si9, which is cut from each structure around the reacting atoms, with H on its 14 cut bonds. A gas is its own cluster. Those runs are our DFT code's, all-electron and scalar-relativistic, with the functionals in x2c-TZVPPall with added diffuse functions, and with no counterpoise correction. Whatever the cluster leaves out, such as most of a molecule's binding by dispersion, stays the hybrid's. As a test of the cut, the change from r²SCAN+rVV10 to HSE06-D3(BJ) in the barrier differs by 0.09 eV between cluster and slab, or 11% of that value.", "zero_point_terms": "They are harmonic, from the vibrations of 15 atoms at and around the reacting bonds, with all the others held. Each is for r²SCAN+rVV10's own states, and needn't suit a method whose value is between others.", "warnings": "The optimiser's points go through the program's interface for dynamics, which can warn of a trajectory's energy whenever the search jumps to an unrelated structure. A real change of electronic state at a given structure shows against its single point, and is then listed as a doubt."}, "known_errors": ["This sort of step missed our check against measurements. Against 3 measured activation energies of hydrides' and HCl's sticking on Si(001) and Ge(001), with zero-point terms added and the lowest of our mechanisms for each, r²SCAN+rVV10 was off by 0.33 eV on average (98% of their mean size), and too low in each. On the same structures the error was 0.26 eV (77%) in HSE06-D3(BJ), 0.21 eV (62%) in rev-vdW-DF2, 0.19 eV (57%) in RPBE. An apparent activation energy of sticking is only a rough measure of the saddle's energy from the gas.", "In 94 random steps of this kind, a second search with two to four times the tries found a path more than 0.1 eV lower, or one with no barrier, in 6, where barriers averaged 1.0 eV. Six slower ones hadn't ended, and neither search can find a mechanism that wasn't among its routes.", "On our structures, mostly of non-metals, VASP's single points repeated 133 of r²SCAN+rVV10's barriers to 0.008 eV on average (1% of their mean size), and 159 reaction energies to 0.012 eV (1%). A finer k-mesh moved such values by under 0.01 eV on average (under 1%), and by 0.17 eV at most.", "Energies are electronic ones, extrapolated to no smearing, with no zero-point, thermal or entropy terms and no spin–orbit coupling. They hold for this slab and coverage, and the slab's size wasn't varied for this case."], "doubts": ["Some of these results are doubtful; see the notes after them."], "reacting_bonds": {"site_and_mechanism": "GeH₃ goes to a surface Si atom and GeH₃ to the other", "bonds_to_form": ["Ge159–Si12", "Ge160–Si11"], "bonds_to_break": ["Ge159–Ge160"]}, "outcome": "One saddle was found on the path.", "values": [{"quantity": "barrier", "definition": "The energy of the saddle less that of the path's start.", "eV": {"r²SCAN+rVV10": 0.82, "HSE06-D3(BJ)": 0.67, "rev-vdW-DF2": 0.81, "RPBE": 1.22, "ωB97M-V on a cluster": 0.77}, "agreement": "The slab's 3 methods with dispersion span 0.15 eV, or 18% of r²SCAN+rVV10's value.", "zero_point_term_to_add_eV": {"r²SCAN+rVV10": 0.01}}, {"quantity": "saddle's energy from the gas", "definition": "The energy of the saddle less that of the reactants apart. It's negative where the saddle lies below the gas's level.", "eV": {"r²SCAN+rVV10": 0.28, "HSE06-D3(BJ)": -0.06, "rev-vdW-DF2": 0.27, "RPBE": 1.27, "ωB97M-V on a cluster": 0.13}, "agreement": "The slab's 3 methods with dispersion disagree on the sign, and span 0.34 eV, or 121% of r²SCAN+rVV10's value. RPBE, without dispersion, has the same sign as r²SCAN+rVV10.", "zero_point_term_to_add_eV": {"r²SCAN+rVV10": 0.02}}, {"quantity": "reverse barrier", "definition": "The energy of the saddle less that of the path's end.", "eV": {"r²SCAN+rVV10": 2.96, "HSE06-D3(BJ)": 2.87, "rev-vdW-DF2": 2.75, "RPBE": 3.02, "ωB97M-V on a cluster": 2.96}, "agreement": "The slab's 3 methods with dispersion span 0.21 eV, or 7% of r²SCAN+rVV10's value.", "zero_point_term_to_add_eV": {"r²SCAN+rVV10": -0.03}}, {"quantity": "largest rise", "definition": "Each method's own largest rise from one state to a later one, between the reactants and the products, among the states that it calculated. In r²SCAN+rVV10 it's from the path's start to the saddle.", "eV": {"r²SCAN+rVV10": 0.82, "HSE06-D3(BJ)": 0.67, "rev-vdW-DF2": 0.81, "RPBE": 1.27, "ωB97M-V on a cluster": 0.77}, "agreement": "The slab's 3 methods with dispersion span 0.15 eV, or 18% of r²SCAN+rVV10's value.", "zero_point_term_to_add_eV": {"r²SCAN+rVV10": 0.01}}, {"quantity": "adsorption energy", "definition": "The energy of the path's start less that of the reactants apart. It's negative where the gas binds, before it reacts. Only places near the reacting sites were searched.", "eV": {"r²SCAN+rVV10": -0.54, "HSE06-D3(BJ)": -0.74, "rev-vdW-DF2": -0.54, "RPBE": 0.05, "ωB97M-V on a cluster": -0.63}, "agreement": "The slab's 3 methods with dispersion agree on the sign, and span 0.20 eV, or 37% of r²SCAN+rVV10's value. RPBE, without dispersion, has the opposite sign to r²SCAN+rVV10.", "zero_point_term_to_add_eV": {"r²SCAN+rVV10": 0.01}}, {"quantity": "reaction energy", "definition": "The energy of the path's end less that of the reactants apart. It's negative where the step releases energy. The product is the minimum in which this path ends, and may not be the lowest.", "eV": {"r²SCAN+rVV10": -2.68, "HSE06-D3(BJ)": -2.93, "rev-vdW-DF2": -2.48, "RPBE": -1.75, "ωB97M-V on a cluster": -2.82}, "agreement": "The slab's 3 methods with dispersion agree on the sign, and span 0.45 eV, or 17% of r²SCAN+rVV10's value. RPBE, without dispersion, has the same sign as r²SCAN+rVV10.", "zero_point_term_to_add_eV": {"r²SCAN+rVV10": 0.04}}], "rate_constants": {"about": "log₁₀ of rates in s⁻¹ over one saddle at one site, by harmonic transition-state theory. Each takes its method's energies, and r²SCAN+rVV10's quantum vibrations of the atoms that the zero-point terms cover, with those under 50 cm⁻¹ raised to that. The spread is that of the methods with dispersion. It isn't the whole error, since tunnelling, other paths, anharmonic motion and the other atoms' entropy are left out. None is given where a barrier is too low for the theory, or from a molecule that the method binds by under 3kT. They haven't been checked against measurements, and aren't rates of growth or etching.", "tables": [{"of": "From the gas over the saddle. It's for a free site and an ideal gas at 1 Torr, and holds while adsorbed molecules mostly desorb again. None is given where they would mostly fill the site.", "rates": [{"celsius": 400, "log10_per_second": {"r²SCAN+rVV10": -1.5, "HSE06-D3(BJ)": 1.1, "rev-vdW-DF2": -1.5, "RPBE": -8.9, "ωB97M-V on a cluster": -0.4}, "spread_in_decades": 2.6}, {"celsius": 600, "log10_per_second": {"r²SCAN+rVV10": -0.8, "HSE06-D3(BJ)": 1.2, "rev-vdW-DF2": -0.8, "RPBE": -6.5, "ωB97M-V on a cluster": 0.0}, "spread_in_decades": 2.0}, {"celsius": 800, "log10_per_second": {"r²SCAN+rVV10": -0.4, "HSE06-D3(BJ)": 1.3, "rev-vdW-DF2": -0.3, "RPBE": -5.0, "ωB97M-V on a cluster": 0.3}, "spread_in_decades": 1.7}, {"celsius": 1000, "log10_per_second": {"r²SCAN+rVV10": 0.0, "HSE06-D3(BJ)": 1.4, "rev-vdW-DF2": 0.0, "RPBE": -3.9, "ωB97M-V on a cluster": 0.6}, "spread_in_decades": 1.4}]}, {"of": "From the path's start over the saddle. The molecule can desorb instead, so this doesn't rank gases by how readily they react.", "rates": [{"celsius": 400, "log10_per_second": {"r²SCAN+rVV10": 5.8, "HSE06-D3(BJ)": 6.8, "rev-vdW-DF2": 5.8, "RPBE": null, "ωB97M-V on a cluster": 6.1}, "spread_in_decades": 1.0}, {"celsius": 600, "log10_per_second": {"r²SCAN+rVV10": 7.2, "HSE06-D3(BJ)": 8.0, "rev-vdW-DF2": 7.2, "RPBE": null, "ωB97M-V on a cluster": 7.5}, "spread_in_decades": 0.8}, {"celsius": 800, "log10_per_second": {"r²SCAN+rVV10": 8.1, "HSE06-D3(BJ)": 8.7, "rev-vdW-DF2": 8.1, "RPBE": null, "ωB97M-V on a cluster": 8.3}, "spread_in_decades": 0.6}, {"celsius": 1000, "log10_per_second": {"r²SCAN+rVV10": 8.7, "HSE06-D3(BJ)": 9.2, "rev-vdW-DF2": 8.7, "RPBE": null, "ωB97M-V on a cluster": 8.9}, "spread_in_decades": 0.5}]}, {"of": "Backwards from the path's end over the saddle.", "rates": [{"celsius": 400, "log10_per_second": {"r²SCAN+rVV10": -9.7, "HSE06-D3(BJ)": -9.0, "rev-vdW-DF2": -8.2, "RPBE": -10.2, "ωB97M-V on a cluster": -9.7}, "spread_in_decades": 1.5}, {"celsius": 600, "log10_per_second": {"r²SCAN+rVV10": -4.6, "HSE06-D3(BJ)": -4.1, "rev-vdW-DF2": -3.4, "RPBE": -5.0, "ωB97M-V on a cluster": -4.6}, "spread_in_decades": 1.2}, {"celsius": 800, "log10_per_second": {"r²SCAN+rVV10": -1.5, "HSE06-D3(BJ)": -1.0, "rev-vdW-DF2": -0.5, "RPBE": -1.8, "ωB97M-V on a cluster": -1.4}, "spread_in_decades": 1.0}, {"celsius": 1000, "log10_per_second": {"r²SCAN+rVV10": 0.7, "HSE06-D3(BJ)": 1.1, "rev-vdW-DF2": 1.5, "RPBE": 0.5, "ωB97M-V on a cluster": 0.7}, "spread_in_decades": 0.8}]}]}, "states": {"about": "All of these are r²SCAN+rVV10's, unless a key names another method. An atom's number is its place in the cell, and a bonded neighbour is any atom within about 1.3 times the sum of the covalent radii, which at a saddle can be a mere contact. Energies count from the surface before the step, with any arriving gas far away. An imaginary wavenumber is from DFT's curvature along a direction that the optimiser's model gave, so its size is a lower limit. Stiff vibrations are the harmonic ones above 1300 cm⁻¹, of the atoms around the reacting bonds alone. Bader's charges are left out where their basins were doubtful, and on a slab with covalent bonds between like atoms, where their signs can mislead. Löwdin's are on another scale, and are too positive by the electrons that their orbitals miss, as their mean shows. A slab's gap and edges are those of the whole thin slab at its k-points, surface states and underside included, so they aren't the material's own. Those points omit Γ, so they can overstate even the slab's gap, and serve only to compare states. Where a molecule has no bound empty level, its LUMO is a state of its box. The dipole is the whole cell's, and is positive where its positive end is on top.", "in_order": [{"state": "the surface before the step", "is": "a minimum", "bonded_neighbours_Å": {"Si11": "C23 1.93, Si12 2.31, Si27 2.37", "Si12": "Si11 2.31, Si24 2.36, Si28 2.40"}, "loewdin_charges_e": {"Si11": 0.48, "Si12": -0.15, "mean of all atoms": 0.04}, "gap_eV": {"r²SCAN+rVV10": 1.13, "HSE06-D3(BJ)": 1.51}, "band_edges_from_the_vacuum_eV": {"r²SCAN+rVV10": {"highest_filled": -5.07, "lowest_empty": -3.95}, "HSE06-D3(BJ)": {"highest_filled": -5.25, "lowest_empty": -3.74}}, "dipole_e_Å": 0.13}, {"state": "the arriving gas", "is": "a molecule of Ge₂H₆", "lengths_Å": {"Ge159–Ge160": 2.4}, "stiff_vibrations_per_cm": [2136, 2141, 2145, 2146, 2155, 2156], "bonded_neighbours_Å": {"Ge159": "H166 1.52, H165 1.52, H164 1.52, Ge160 2.40", "Ge160": "H162 1.52, H163 1.52, H161 1.52, Ge159 2.40"}, "loewdin_charges_e": {"Ge159": 0.28, "Ge160": 0.28, "mean of all atoms": 0.04}, "homo_lumo_gap_eV": {"r²SCAN+rVV10": 6.99, "HSE06-D3(BJ)": 7.16}}, {"state": "the path's start", "is": "a minimum", "energy_eV": -0.54, "lengths_Å": {"Ge159–Si12": 4.06, "Ge160–Si11": 3.32, "Ge159–Ge160": 2.4}, "stiff_vibrations_per_cm": [1867, 2125, 2132, 2153, 2177, 2191], "bonded_neighbours_Å": {"Si11": "H161 1.79, C23 1.94, Si12 2.38, Si27 2.39", "Si12": "Si24 2.37, Si11 2.38, Si28 2.41", "Ge159": "H164 1.52, H166 1.52, H165 1.53, Ge160 2.40", "Ge160": "H162 1.52, H163 1.53, H161 1.60, Ge159 2.40"}, "loewdin_charges_e": {"Si11": 0.49, "Si12": -0.23, "Ge159": 0.3, "Ge160": 0.38, "mean of all atoms": 0.04}, "gap_eV": {"r²SCAN+rVV10": 1.26, "HSE06-D3(BJ)": 1.67}, "dipole_e_Å": 0.56, "other_bonds_since_the_reactants": "Si11–H161 formed"}, {"state": "the saddle", "is": "a saddle", "energy_eV": 0.28, "lengths_Å": {"Ge159–Si12": 3.17, "Ge160–Si11": 2.68, "Ge159–Ge160": 2.66}, "angles_deg": {"Ge160–Ge159–Si12": 105, "Ge159–Ge160–Si11": 63}, "imaginary_wavenumber_per_cm": 121, "stiff_vibrations_per_cm": [2010, 2089, 2133, 2161, 2163, 2199], "bonded_neighbours_Å": {"Si11": "C23 1.98, Si27 2.43, Si12 2.46, Ge160 2.68, Ge159 2.81", "Si12": "Si24 2.36, Si28 2.39, Si11 2.46", "Ge159": "H166 1.51, H164 1.52, H165 1.55, Ge160 2.66, Si11 2.81", "Ge160": "H162 1.52, H163 1.52, H161 1.53, Ge159 2.66, Si11 2.68"}, "loewdin_charges_e": {"Si11": 0.38, "Si12": -0.21, "Ge159": 0.37, "Ge160": 0.3, "mean of all atoms": 0.04}, "gap_eV": {"r²SCAN+rVV10": 1.27, "HSE06-D3(BJ)": 1.7}, "dipole_e_Å": 0.42}, {"state": "the path's end", "is": "a minimum", "energy_eV": -2.68, "lengths_Å": {"Ge159–Si12": 2.37, "Ge160–Si11": 2.39, "Ge159–Ge160": 4.16}, "stiff_vibrations_per_cm": [2110, 2111, 2122, 2125, 2128, 2136], "bonded_neighbours_Å": {"Si11": "C23 1.98, Ge160 2.39, Si27 2.41, Si12 2.43", "Si12": "Si24 2.34, Si28 2.38, Si11 2.43, Ge159 2.37", "Ge159": "H165 1.53, H166 1.53, H164 1.53, Si12 2.37", "Ge160": "H162 1.53, H161 1.53, H163 1.53, Si11 2.39"}, "loewdin_charges_e": {"Si11": 0.3, "Si12": 0.03, "Ge159": 0.24, "Ge160": 0.22, "mean of all atoms": 0.04}, "gap_eV": {"r²SCAN+rVV10": 1.84, "HSE06-D3(BJ)": 2.3}, "dipole_e_Å": 0.19}]}, "structures": {"about": "Positions in Å of the reacting groups and the atoms that hold them, with the vacuum along +z. The slab is periodic in its plane, so two bonded atoms may be printed a cell apart. The minima and saddles are r²SCAN+rVV10's.", "the path's start": "Si11 8.52 7.39 14.34; Si12 10.74 7.60 15.18; C23 7.92 5.76 13.47; Si24 11.38 5.84 13.72; Si27 7.74 9.55 13.69; Si28 11.34 9.49 13.81; Ge159 8.90 6.65 18.67; Ge160 7.01 7.19 17.29; H161 7.47 7.11 15.76; H162 5.84 6.20 17.33; H163 6.50 8.62 17.37; H164 9.78 7.87 18.83; H165 8.32 6.24 20.03; H166 9.66 5.49 18.06", "the saddle": "Si11 8.52 7.36 14.54; Si12 10.89 7.65 15.15; C23 7.92 5.77 13.54; Si24 11.37 5.84 13.71; Si27 7.82 9.54 13.73; Si28 11.38 9.53 13.76; Ge159 8.68 6.93 17.31; Ge160 6.35 7.40 16.12; H161 5.69 7.80 14.80; H162 5.77 6.07 16.57; H163 6.16 8.53 17.13; H164 9.21 8.28 17.76; H165 7.60 6.46 18.31; H166 9.69 5.81 17.17", "the path's end": "Si11 8.26 7.34 14.62; Si12 10.66 7.62 14.91; C23 7.90 5.76 13.50; Si24 11.39 5.77 13.69; Si27 7.76 9.51 13.70; Si28 11.36 9.58 13.75; Ge159 11.28 7.73 17.20; Ge160 7.18 7.15 16.74; H161 5.88 6.36 16.61; H162 8.04 6.46 17.80; H163 6.83 8.55 17.25; H164 10.39 8.74 17.93; H165 11.14 6.38 17.89; H166 12.73 8.20 17.31"}, "notes_on_the_results": {"doubts": ["Another proposed path, which might be lower, came to nothing in DFT. It reacted in another way first."]}, "run_times": ["relaxations with the learned potential PET-MAD and D3(BJ) (158 atoms): 66 s on 8 vCPUs (AMD EPYC).", "search for the step's paths with the learned potential PET-MAD and D3(BJ), 2 runs (166 atoms): 4,910 to 6,984 s each on 16 vCPUs (AMD EPYC).", "r²SCAN+rVV10 relaxation in our DFT code, with the learned potential PET-MAD choosing the steps, 8 runs (158 to 166 atoms): 56 to 140 s each on 16 vCPUs (AMD EPYC).", "r²SCAN+rVV10 single point in our DFT code, with a search for lower electronic states, 11 runs (158 to 166 atoms): 111 to 221 s each on 16 vCPUs (AMD EPYC).", "r²SCAN+rVV10 relaxation of a molecule in our DFT code, with the learned potential PET-MAD choosing the steps (8 atoms): 21 s on 8 vCPUs (AMD EPYC).", "r²SCAN+rVV10 single point of a molecule in our DFT code, with a search for lower electronic states (8 atoms): 20 s on 8 vCPUs (AMD EPYC).", "r²SCAN+rVV10 search for saddles and their ends in our DFT code, with the learned potential PET-MAD choosing the steps, 2 runs (166 atoms): 4,720 to 10,794 s each on 16 vCPUs (AMD EPYC, Intel Xeon).", "search for the lowest product with the learned potential PET-MAD and D3(BJ) (166 atoms): 488 s on 16 vCPUs (Intel Xeon).", "rev-vdW-DF2 single point of a molecule in our DFT code, with a search for lower electronic states (8 atoms): 14 s on 8 vCPUs (AMD EPYC).", "RPBE single point of a molecule in our DFT code, with a search for lower electronic states (8 atoms): 6 s on 8 vCPUs (AMD EPYC).", "HSE06-D3(BJ) single point of a molecule in our DFT code, with a search for lower electronic states (8 atoms): 18 s on 8 vCPUs (AMD EPYC).", "rev-vdW-DF2 single point in our DFT code, with a search for lower electronic states, 3 runs (158 to 166 atoms): 83 to 104 s each on 16 vCPUs (AMD EPYC).", "RPBE single point in our DFT code, with a search for lower electronic states, 3 runs (158 to 166 atoms): 53 to 98 s each on 16 vCPUs (AMD EPYC).", "HSE06-D3(BJ) single point in our DFT code, with a search for lower electronic states, 3 runs (158 to 166 atoms): 23 to 27 s each on one H200.", "r²SCAN+rVV10 force constants by finite differences in our DFT code, 6 runs (158 to 166 atoms): 424 to 1,998 s each on 16 vCPUs (AMD EPYC).", "r²SCAN+rVV10 force constants by finite differences in our DFT code (8 atoms): 106 s on 8 vCPUs (AMD EPYC).", "rev-vdW-DF2 single points on 3 structures in our DFT code, with a search for lower electronic states (166 atoms): 361 s on 16 vCPUs (Intel Xeon).", "RPBE single points on 3 structures in our DFT code, with a search for lower electronic states (166 atoms): 284 s on 16 vCPUs (AMD EPYC).", "HSE06-D3(BJ) single points on 3 structures in our DFT code, with a search for lower electronic states (166 atoms): 72 s on one H200.", "single points of a molecule or a capped cluster in HSE06-D3(BJ), ωB97M-V, r²SCAN+rVV10, in a triple-zeta basis, in our DFT code, 5 runs (8 to 32 atoms): 7 to 73 s each on 8 vCPUs (AMD EPYC)."]}